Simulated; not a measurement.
{"formula": "ZnSnO3", "space_group": "R-3", "property": "Mössbauer parameters", "of": {"nucleus": "119Sn"}, "method": {"name": "r²SCAN", "program": "dft", "known_error": "In our tests its isomer shifts missed 27 measured ones by 0.12 mm/s on average, and its splittings were typically a quarter off, and too large for tin(II)."}, "notes": ["The parameters are for atoms at rest. The splitting has the sign of eQVzz, for the excited nucleus's tabulated quadrupole moment Q of −132 mb (Stone, IAEA, INDC(NDS)-0833, 2021).", "The isomer shift is against CaSnO₃ or SnO₂, from the density at the nucleus by a straight line that is fitted to measured shifts. How well it ranks similar crystals hasn't been tested.", "Spin–orbit coupling is left out, which can move the gradients at and beside Sn. In our tests it moved some heavy elements' by next to nothing, and Bi's in Bi₂Se₃ by over half.", "The remaining notes are on the crystal's structure and ground state.", "A real form can lie above another if it is made at high pressure or temperature. DFT can also misrank two forms, as r²SCAN puts rutile above anatase, and hcp Co above bcc.", "The gap of an oxide of Zn, Cd, In or tetravalent Sn in r²SCAN is often half the real one."], "caution": "The crystal's structure or ground state is in some doubt; see the notes after the results.", "values": {"sites": {"Sn": {"isomer_shift_mm_per_s": 0.24, "quadrupole_splitting_mm_per_s": -0.4, "Vzz_1e21_V_per_m2": 4.83, "asymmetry": 0, "Vzz_axis": "along c"}}}, "structure": {"cell": {"a": 5.299, "c": 14.06}, "sites": [["Zn", "6c", 0, 0, 0.1352], ["Sn", "6c", 0, 0, 0.3503], ["O", "18f", 0.0074, 0.3061, 0.2519]], "relaxed_in": "r²SCAN", "starting_structure": "a calculated one from the Materials Project"}, "ground_state": {"method": "r²SCAN", "program": "dft", "energy_above_hull_meV_per_atom": 55, "magnetic_order": "none"}, "notes_on_the_results": {"notes": ["By Löwdin's projections, Sn's valence shell holds 0.84 s and 1.50 p electrons, of which the p orbital along the axis of Vzz holds 0.50 electrons, and the two across it 0.50 each on average. These counts move charge from anions to cations, so they compare only between sites with like neighbours, and to about 0.03 electron. So small an imbalance says little about the gradient. In a few test crystals an s electron was worth about +3.6 mm/s of shift, and a p electron −0.4.", "The remaining notes are on the crystal's structure and ground state.", "Another structure of this formula, one from the Materials Project in space group R3c, lies 23 meV per atom below the crystal."]}, "run_times": {"this_property": ["r²SCAN single point with electric field gradients (10 atoms, 7×7×7 k-mesh): 6 s on 4 vCPUs (AMD EPYC).", "r²SCAN single point (10 atoms, 7×7×7 k-mesh): 9 s on 4 vCPUs (AMD EPYC).", "Together these used 60 vCPU-seconds."]}}